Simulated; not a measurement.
{"formula": "Sc2C", "space_group": "R-3m", "property": "optical response and colour of a metal", "method": {"name": "r²SCAN", "program": "dft", "known_error": "In our tests on 21 metals, its reflectance near 633 nm missed the measured one by 4 percentage points in the median, but by 19 to 28 in copper, TiN and AuAl₂, and in an earlier test by 38 in VN."}, "notes": ["The spectrum is that of independent particles, without local fields or spin–orbit coupling. The free electrons' damping isn't calculated, but taken as 0.1 eV. The transitions between bands are smeared by 0.1 eV, and their lifetimes, which would smooth peaks and dips, are left out.", "A reflectance is a flat surface's at normal incidence, and the colour is that of its mirror reflection in daylight. They and ε are means over polarisations. The film is free-standing and has that mean ε, and the sunlight is AM1.5G. The sphere is far smaller than the wavelength, and a value for a range is a mean over photon energy. The dip is the lowest clear local minimum from 390 to 750 nm, and its place is only rough.", "These are the figures of the magnetic order that is given, and can change much with that order. The plasma energy and colour can be far off if the moments are false.", "The lowest plasmon is taken as the first energy at which ε₁ rises through zero with an ε₂ under 2, or under 5 if that zero is sharp. The strongest peak of energy loss can lie far higher. Over 8 eV ε₁ often grazes zero, so the plasmon can be many eV wide, and another zero could have counted. Its energy hasn't been tested against measurement."], "caution": "The crystal's structure or ground state is in some doubt; see the notes after the results.", "structure": {"cell": {"a": 3.333, "c": 16.594}, "sites": [["Sc", "6c", 0, 0, 0.2593], ["C", "3a", 0, 0, 0]], "relaxed_in": "r²SCAN", "starting_structure": "a calculated one from the Open Quantum Materials Database"}, "values": {"unscreened_plasma_energy_of_free_electrons_eV": 2.31, "least_unscreened_plasma_energy_over_polarisations_eV": 1.03, "polarisation_of_plasmon_and_onset": "across c", "lowest_plasmon_eV": 12.61, "interband_onset_eV": null, "reflectance_percent": {"450 nm": 28, "550 nm": 35, "633 nm": 41, "650 nm": 42}, "permittivity_at_633_nm": {"ε1": 2.3, "ε2": 11}, "dip_in_reflectance": {"wavelength_nm": 420, "reflectance_percent": 26}, "interband_ε2": {"0.5 eV": 16, "0.75 eV": 17, "1 eV": 14, "1.25 eV": 12, "1.5 eV": 13, "2 eV": 10, "3 eV": 5.7, "5 eV": 6.5}, "colour_CIELAB": {"L*": 66, "a*": 2, "b*": 10, "C*": 11}, "sunlight_absorbed_by_an_opaque_piece_percent": 60, "daylight_through_a_10_nm_film_percent": 45, "width_of_hyperbolic_range_eV": 0.06, "absorption_of_a_small_sphere_in_water_um2_per_um3": {"400 to 700 nm": 19, "700 to 1350 nm": 7.3}, "mean_interband_ε2_from_800_to_2500_nm": 15}, "ground_state": {"method": "r²SCAN", "program": "dft", "energy_above_hull_meV_per_atom": 0, "magnetic_order": "ferromagnetic", "kind_of_order_is_decided_in_this_method": false}, "notes_on_the_results": {"notes": ["The free electrons' plasma energy is 2.31 eV (2.7 across c and 1.0 along c). The plasmon is given for light polarised across c, where the crystal conducts best. That polarisation's ε₁ first rises through zero at 0.64 eV, but with an ε₂ of 20 that is too damped to count as a plasmon. The lowest zero that is sharp, or has little loss, is the plasmon at 12.61 eV.", "Up to 8 eV, the mean ε₂ of the transitions between bands has local peaks of 10 at 3.8 eV, 8.1 at 6.5 eV and 4.9 at 7.7 eV. For light polarised across c, the ε₂ of the transitions between bands is already over 1 at 0.3 eV, the lowest energy that is looked at, so no onset is given. A clear window, in which it stays under 1 just above the plasmon, is looked for only where the plasmon lies under 5 eV.", "Between 0.5 and 5 eV, a small sphere of it in water absorbs with its most prominent peak at 2.70 eV, where its cross-section for each volume is 24 μm² per μm³ and ε is 0.63 + 7.0i for the polarisation that absorbs most. By 5 eV that cross-section has risen further, to 58. The sphere's plasmon needs ε₁ near −3.5 and a small ε₂.", "From 0.3 eV, the lowest energy that is looked at, to 0.36 eV the crystal is hyperbolic: ε₁ is negative for one polarisation and positive for another, and in both larger in size than ε₂. The loss matters least at 0.32 eV, where ε is −46 + 38i across c and 16 + 13i along c. Its upper end is set by the negative ε₁, and just beyond it ε is −29 + 31i across c.", "The remaining notes are on the crystal's structure and ground state.", "Learned potentials relaxed some other structures of this formula and put them higher, and DFT didn't calculate them, so one may still be lower.", "The magnetic order is undecided, since the lowest states are too close to rank with confidence. DFT often gives a metal weak moments that the real one lacks, so this one's may not be real."]}, "run_times": {"this_property": ["r²SCAN single point with independent-particle optics (3 atoms, 4,000 k-points, 27 empty bands, spin-polarised): 17 min on 4 vCPUs (AMD EPYC)."]}}